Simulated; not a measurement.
{"formula": "Bi2Se2S", "space_group": "R3m", "property": "point defect", "of": {"defect": "V on Bi's site", "site": ["Bi", "3a", 0, 0, 0.1981]}, "method": {"name": "r²SCAN+rVV10 supercell at one k-point, searched from several starting structures in PBEsol, corrected for its size, and set against HSE06's band edges", "program": "VASP 6.6.1, with our DFT code for the band edges and the permittivity, and pydefect 0.10.1 for the correction", "known_error": "Twenty-nine levels of Ti to Cu, nearly all in tetrahedral semiconductors, were 0.2 eV from measured ones on average, but both in gaps of over 3.5 eV were 0.8 too high; formation energies were 0.5 eV off for Schottky and Frenkel pairs, nearly all in halides, and a like calculation of neutral oxygen vacancies was 0.8 eV off."}, "notes": ["Charges from +2 to −2 were calculated, in a supercell of 50 atoms whose images lie 10.9 Å apart. There, at one mean-value k-point, away from Γ, VASP relaxed 26 defect structures with PBEsol, and then, with r²SCAN+rVV10, the best at each charge that the defect held. A relaxation stops, often at its first step in the second functional, once it is predicted to gain under 4 meV more in the first or 8 meV in the second, and that gain is counted. One that runs out of steps may have up to 50 meV left. The size correction (after Kumagai and Oba) uses a static permittivity of 13 to 83 by axis. Of two sites it is on the one that is lowest at a charge of +2, by 0.53 eV in PBEsol. Its other charges were started only there, and on another site its levels may differ.", "Where V has a partly filled d or f shell, its levels are less sure, since r²SCAN misplaces such a shell.", "The remaining notes are on the crystal's structure and ground state.", "The ground state's two gaps alone don't show whether spin–orbit coupling has inverted the bands.", "Without spin–orbit coupling, the gap in r²SCAN+rVV10 of a compound of Pb, Bi or Po can be far wider than the real one, as it is in PbTe and Bi₂Te₃.", "With spin–orbit coupling a gap in r²SCAN+rVV10 is usually too narrow, unless the bands are inverted, so it needn't be nearer the real one than the gap without."], "caution": "Some of these results are doubtful; see the notes after them.", "values": {"host_band_gap_eV": 1.11, "stable_charges": [2, 1, 0, -1], "transition_levels": [{"charges": "+2/+1", "above_valence_band_eV": 0.45, "below_conduction_band_eV": 0.66}, {"charges": "+1/0", "above_valence_band_eV": 0.47, "below_conduction_band_eV": 0.64}, {"charges": "0/-1", "above_valence_band_eV": 0.93, "below_conduction_band_eV": 0.18}], "formation_energy_with_fermi_level_at_valence_band_top_eV": {"+2": 0.03, "+1": 0.48, "0": 0.94, "-1": 1.88}, "formation_energy_with_fermi_level_in_mid_gap_eV": 0.94, "growth_for_these_energies": {"favours_the_defect": "most", "chemical_potentials_from_elements_at_0_K_eV": {"V": -2.67, "Bi": -0.67}, "in_equilibrium_with": ["the phases into which the crystal would decompose, in its place", "solid Bi₂S₃ from the Materials Project", "solid V₃S₄ from the Materials Project", "solid V₅S₈ from the Materials Project"]}, "unpaired_electrons": {"+2": 0, "+1": 1, "0": 2, "-1": 3}, "capture_of_a_carrier": {"charge_before": 1, "captures": "electron", "zero_phonon_line_eV": 0.64, "relaxation_energy_eV": 0.3, "mean_phonon_energy_meV": 31, "huang_rhys_factor": 9.6, "classical_barrier_to_nonradiative_capture_eV": 0.1, "emission_peak_if_radiative_eV": 0.35, "emission_width_at_300_K_eV": 0.31}}, "structure": {"cell": {"a": 4.104, "c": 28.899}, "sites": [["Bi", "3a", 0, 0, 0], ["Bi", "3a", 0, 0, 0.1981], ["Se", "3a", 0, 0, 0.3876], ["Se", "3a", 0, 0, 0.5985], ["S", "3a", 0, 0, 0.8168]], "relaxed_in": "r²SCAN+rVV10", "starting_structure": "a calculated one from the Open Quantum Materials Database"}, "ground_state": {"method": "r²SCAN+rVV10", "program": "our DFT code", "energy_above_hull_meV_per_atom": 23, "magnetic_order": "none"}, "notes_on_the_results": {"notes": ["Aligned by the mean electrostatic potential, HSE06's valence-band top lies 0.19 eV below r²SCAN+rVV10's, and its conduction-band bottom 0.06 eV above r²SCAN+rVV10's, whose gap is 0.87 eV with the supercell's settings. These values leave out spin–orbit coupling, which narrows the ground state's gap by 0.65 eV. Unless it is said below, a deep level stays put while those edges move, so its depth changes by that edge's shift.", "At a charge of +2, it has 3 S at 2.21 to 2.25 Å and 3 Se at 2.74 to 2.83 Å, where Bi had 3 S at 2.75 Å and 3 Se at 3.06 Å. At a charge of +1, with one unpaired electron and 75% of the atoms' spin on one V, it has 3 S at 2.27 to 2.33 Å and 3 Se at 2.74 to 2.82 Å, where Bi had 3 S at 2.75 Å and 3 Se at 3.06 Å. At a charge of 0, with two unpaired electrons and 86% of the atoms' spin on one V, it has 3 S at 2.38 to 2.41 Å and 3 Se at 2.81 Å, where Bi had 3 S at 2.75 Å and 3 Se at 3.06 Å. At a charge of −1, with three unpaired electrons and 89% of the atoms' spin on one V, it has 3 S at 2.51 Å and 3 Se at 2.82 Å, where Bi had 3 S at 2.75 Å and 3 Se at 3.06 Å.", "These energies put the crystal 21 meV per atom above its competing phases of other formulas, which is within the functional's error, so it is taken as level with them, which narrows the chemical potentials' range or fixes them.", "At a charge of +1 the defect can capture an electron from the conduction-band bottom, which frees 0.64 eV. The atoms then move, by 2.2 amu^½ Å in mass-weighted distance, and give 0.30 eV to phonons, so the emission peaks at 0.35 eV. Of that relaxation, 0.08 eV is the correction for the cell's size, mostly for the ions' polarisation beyond it. The motion and its forces are only those within the cell. By the forces that set off that motion, the phonons' mean energy is 31 meV, and so the Huang–Rhys factor is 9.6. That makes the band 0.23 eV wide at half its height in the cold, and 0.31 eV at 300 K. The two states' parabolas cross 0.10 eV up, which is the classical barrier to capture without light. Any error in HSE06's gap passes into these energies. Stiff modes rule the phonons' mean energy, so the Huang–Rhys factor is a lower bound. This isn't the light of a transition within V's own d or f shells, which wasn't calculated. In our tests in GaN, this method's emission peaks were 0.15 to 0.9 eV too low.", "The charge +1 is stable by only 0.01 eV, which is within this method's error, so it may not be stable at all. Only the nearest neighbours are listed, so longer bonds may be left out.", "The remaining notes are on the crystal's structure and ground state.", "The crystal lies 23 meV per atom above another structure of this formula, one built by analogy with a form of Bi₂Te₂S, in space group R-3m."]}, "run_times": {"this_property": ["Our DFT code, r²SCAN single point, 2 runs (5 atoms): 7 s (100 k-points) and 9 s (338 k-points) on 4 vCPUs (AMD EPYC).", "Our DFT code, r²SCAN single point with band energies, 2 runs (5 atoms, 200 k-points): 10 s (bands at 7 k-points) and 19 s (bands at 104 k-points) on 4 vCPUs (AMD EPYC).", "Our DFT code, HSE06 single point with band energies (5 atoms, 121 k-points, bands at 5 k-points): 90 s on 16 vCPUs (AMD EPYC).", "Our DFT code, r²SCAN single point with band energies (5 atoms, 144 k-points, bands at 4 k-points): 7 s on 4 vCPUs (AMD EPYC).", "Our DFT code, r²SCAN DFPT Γ-point phonons, permittivity and Born charges with their ground state (5 atoms, 200 k-points, 675-point k-mesh for the density and further k-points of its own for the field's response): 69 s on 16 vCPUs (AMD EPYC).", "pydefect, finite-size charge corrections, 32 runs: 2 to 4 s each on 4 vCPUs (AMD EPYC), summing to 97 s.", "Its runs, timed or not, include those on the perfect crystal, and any on an element, but not those behind its hull of competing phases."]}}